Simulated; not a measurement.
{"property": "migration barrier of a dopant or an impurity", "host": "BN", "host_structure": "hexagonal", "guest": "C", "defect": "interstitial C", "charge": -2, "unpaired_electrons": 0, "choice_of_charge": "A rough first look in r²SCAN tried the charges +4, +2, 0 and −2, and set aside +4, for which it had no lowest form that held its carriers. This one was taken as the lowest of the rest over part of the gap. It needn't be the stable one at a given Fermi level.", "definition": "The highest point of the lowest path that was found on which the guest can travel without end in at least one direction, counted from the defect's lowest form (a form is a relaxed local minimum), at a fixed charge and spin. As for diffusion in equilibrium, the path needn't pass through that form, though a guest that starts there has to get out of it first. The guest may take a host atom's site while that atom stays beside it (within 3.3 Å for the lowest form, unless the path has a lower one, and about 4.7 Å on the way, or 0.3 Å more in the larger cell). It leaves out the energy to form the defect, and any trapping at others.", "method": "Plane-wave PAW DFT in our DFT code, on the host's measured lattice (Wyckoff, Crystal Structures, volume 1, 1963), with the supercell fixed and all atoms free, but for one far atom in each layer, whose two coordinates along the layer were fixed to keep the layers in register. Forms were relaxed from many starts and joined by climbing-image elastic bands, in r²SCAN at 420 eV, in 128 sites with one mean-value k-point. The search then went on from its low forms and hops in 432 sites with the Γ point. In all it took 127 relaxations and 94 bands in r²SCAN. r²SCAN's barrier is from single points on the deciding structures, at 520 eV with one mean-value k-point. HSE06's adds to each of those the change from r²SCAN to HSE06 in the 128-site cell, where both relaxed the forms and the bands. HSE06 had no search of its own. The barrier has no spin polarisation. Single points at 420 eV, with the searches' k-points, then tested the lowest form and the highest saddle against r²SCAN's triplet and, if that lay under 2.5 eV above, against a start with opposite spins. Warnings about magnetism can come from those. A charged cell has a uniform background, and no correction, which would nearly cancel in a barrier. There is no zero-point, thermal, spin–orbit or added dispersion term.", "known_errors": "Against measured barriers of interstitials, r²SCAN missed 13 in covalent semiconductors, mostly silicon, by 0.11 eV on average (at worst 0.75 too low); 5 of H, Li and He in TiO₂, SnO₂ and In₂O₃ by 0.42 eV on average (at worst 1.15 too low); and 10 loosely measured ones, most in nitrides, by 0.43 eV on average (at worst 1.15 too low). HSE06 did about as well. None was of a halogen or in HfO₂, ZrO₂ or Al₂O₃, and a measured barrier can include trapping or be along a harder direction. The search can miss a lower form or path. A second one, with other random starts and twice the effort, moved 3 of 97 barriers by over 0.1 eV. VASP, on the same structures, came within 0.02 eV of 18 r²SCAN barriers of closed-shell defects in hosts with a gap, on average, and 0.11 at worst.", "migration_barrier_eV": {"r2SCAN": 0.95, "HSE06": 1.06}, "r2SCAN_barrier_is_for_travel": "within the (0 0 1) plane", "directions": {"about": "These are r²SCAN's as relaxed, and those by extent count from form A. Directions and planes are in the conventional cell, and stand for their equivalents, which together may span more dimensions than one path does. All but the lowest had a lighter search, and so are upper bounds.", "r2SCAN_barriers_by_extent_of_travel_eV": {"within the (0 0 1) plane": 0.94, "in all three dimensions": 2.23}}, "path": {"about": "Structures and energies here are r²SCAN's as relaxed, before the final single points, and energies count from form A. A letter stands for all of a form's copies by symmetry, and a hop may be taken either way. Up to five of the lowest forms are listed, with those on the path. Other atoms than those named may lie well off their sites.", "forms": {"A": {"r2SCAN_energy_eV": 0.0, "is": "C 0.9 Å from a site of N. Nearest to the guest are 3 B at 1.58 Å and 1 N at 1.63 Å."}, "B": {"r2SCAN_energy_eV": 0.01, "is": "C 0.5 Å from a site of N, with a displaced N atom 1.6 Å from it. Nearest to the guest are 3 B at 1.49 to 1.54 Å and 1 N at 1.63 Å."}, "C": {"r2SCAN_energy_eV": 0.05, "is": "C between the sites. Nearest to the guest are 3 B at 1.58 to 1.66 Å and 1 N at 1.68 Å."}, "D": {"r2SCAN_energy_eV": 0.07, "is": "C on a site of N, with a displaced N atom 1.5 Å from it. Nearest to the guest are 3 B at 1.48 to 1.59 Å and 1 N at 1.51 Å."}, "E": {"r2SCAN_energy_eV": 1.28, "is": "C on a site of N, with a displaced N atom 3.2 Å from it. Nearest to the guest are 3 B at 1.45 to 1.48 Å."}}, "hops": [{"hop": 1, "between": ["C", "A"], "largest_moves": "B by 0.6 Å and C by 0.5 Å", "r2SCAN_energies_along_it_eV": [0.06, 0.14, 0.07, 0.03, 0.0]}, {"hop": 2, "between": ["C", "C"], "largest_moves": "C by 1.6 Å", "r2SCAN_energies_along_it_eV": [0.06, 0.24, 0.94, 0.2, 0.06], "is_the_highest": true}], "a_sequence_of_hops_that_repeats": [1, 2, 1], "at_the_highest_saddle": "Nearest to the guest are 2 B at 1.54 Å and 2 N at 2.06 Å."}, "r2SCAN_as_relaxed_by_sites_in_the_supercell_eV": {"128": 0.89, "432": 0.94, "128, for the larger cell's form and saddle": 0.85}, "structures": {"about": "The cells are the host's measured ones. The atoms are those within 4.5 Å of the guest, in Å from it, as r²SCAN relaxed them. The saddle needn't lie beside the lowest form.", "space_group": "P6_3/mmc (194)", "conventional_cell_ang": [[2.504, 0.0, 0.0], [-1.252, 2.169, 0.0], [0.0, 0.0, 6.661]], "supercell_ang": [[15.024, 0.0, 0.0], [-7.512, 13.011, 0.0], [0.0, 0.0, 19.983]], "lowest_form": ["C 0.00 0.00 0.00", "B 0.00 -1.35 0.81", "B 1.17 0.68 0.81", "B -1.17 0.68 0.81", "N 0.00 0.00 1.63", "B 0.00 0.00 -2.47", "N -1.27 -2.17 0.90", "N -2.52 -0.01 0.90", "N -1.25 2.19 0.90", "N 1.25 2.19 0.90", "N 1.27 -2.17 0.90", "N 2.52 -0.01 0.90", "N 0.00 -1.45 -2.57", "N 1.25 0.73 -2.57", "N -1.26 0.73 -2.57", "B -2.51 -1.45 0.90", "B 2.51 -1.45 0.90", "B 0.00 2.89 0.89", "B 1.24 -2.16 -2.50", "B 2.50 0.00 -2.50", "B -1.25 -2.16 -2.50", "B 1.25 2.16 -2.50", "B -2.50 0.00 -2.50", "B -1.25 2.16 -2.50", "N 2.50 -1.44 -2.49", "N -2.50 -1.44 -2.49", "N 0.00 2.89 -2.49", "B -1.25 -3.59 0.89", "B 1.25 -3.59 0.89", "B -2.48 2.88 0.89", "B -3.73 0.71 0.89", "B 2.48 2.88 0.89", "B 3.74 0.71 0.89", "B 0.00 0.00 4.16", "N 0.00 -4.34 0.89", "N -3.75 2.17 0.88", "N 3.76 2.17 0.88", "N -3.77 -2.18 0.90", "N 3.77 -2.18 0.90", "N 0.00 4.35 0.90", "N 0.00 -1.45 4.23", "N 1.25 0.73 4.23", "N -1.26 0.73 4.23"], "highest_saddle": ["C 0.00 0.00 0.00", "B 0.00 -0.71 -1.36", "B 0.00 0.71 1.36", "N 0.00 0.75 -1.92", "N 0.00 -0.75 1.92", "B 1.24 1.42 -1.74", "B -1.24 1.42 -1.75", "B -1.24 -1.42 1.75", "B 1.24 -1.42 1.75", "N 1.27 1.48 1.76", "N 1.27 -1.48 -1.76", "N -1.27 -1.48 -1.76", "N -1.27 1.48 1.76", "B 2.49 -0.76 -1.74", "B 2.49 0.76 1.74", "B -2.49 -0.76 -1.74", "B -2.49 0.76 1.74", "N 2.51 0.70 -1.75", "N 2.51 -0.70 1.75", "N -2.51 0.70 -1.75", "N -2.51 -0.70 1.75", "N 1.26 2.88 -1.69", "N -1.26 2.88 -1.69", "N -1.26 -2.88 1.69", "N 1.26 -2.88 1.69", "B 1.26 -2.89 -1.74", "B 1.26 2.89 1.74", "B -1.26 -2.89 -1.74", "B -1.26 2.89 1.74", "B 0.00 3.59 -1.67", "B 0.00 -3.59 1.68", "N 0.00 -3.63 -1.72", "N 0.00 3.63 1.72", "B 3.75 1.42 -1.69", "B 3.75 -1.42 1.69", "B -3.75 1.42 -1.69", "B -3.75 -1.42 1.69", "N 3.77 -1.47 -1.74", "N 3.77 1.47 1.74", "N -3.77 -1.47 -1.74", "N -3.77 1.47 1.74"]}, "warnings_in_any_run_including_those_set_aside": {"cutoff_below_recommended": "The cutoff of 420 eV is below the recommended 500 eV.", "neb_end_point": "The last end point has a residual force of 0.329 eV/Å, so the barrier from this end point is underestimated.", "lost_moment": "An atom or the cell lost its initial magnetic moment."}, "run_times": ["a first look at one charge, with several r²SCAN relaxations side by side, in our DFT code (129 atoms): 285 s on 16 vCPUs (AMD EPYC).", "a stretch of the search, which is many r²SCAN relaxations and elastic bands, in our DFT code, 3 runs (129 to 433 atoms): 1,960 to 6,554 s each on 16 vCPUs (AMD EPYC).", "r²SCAN single point, in our DFT code, 2 runs (129 atoms): 16 to 34 s each on 16 vCPUs (AMD EPYC).", "r²SCAN single point, at the higher cutoff and on the finer mesh, in our DFT code, 4 runs (433 atoms): 61 to 101 s each on 16 vCPUs (AMD EPYC).", "relaxations in r²SCAN and then in HSE06, in our DFT code, 3 runs (129 atoms): 84 to 92 s each on 16 vCPUs (AMD EPYC).", "elastic bands in r²SCAN and then in HSE06, with their ends' relaxations, in our DFT code (129 atoms): 276 s on 16 vCPUs (AMD EPYC).", "HSE06 single point, in our DFT code (129 atoms): 47 s on 16 vCPUs (AMD EPYC).", "r²SCAN single points that test a closed shell against spin-polarised states, in our DFT code (433 atoms): 456 s on 16 vCPUs (AMD EPYC).", "r²SCAN and HSE06 single points that test a closed shell against spin-polarised states, in our DFT code, 2 runs (129 atoms): 167 to 173 s each on 16 vCPUs (AMD EPYC)."]}